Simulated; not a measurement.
{"property": "binding of a point defect to a dislocation", "host": "SiC", "host_structure": "4H", "dislocation": "basal 30° Shockley partial", "burgers_vector": "1/3⟨1-100⟩, 1.78 Å long", "line": "⟨11-20⟩", "glide_plane": "(0001)", "core": "C core", "form": "glide set, with its core atoms paired along the line", "defect": "interstitial He", "series": ["Interstitials at the basal 30° Shockley partial (C core) in 4H-SiC, by defect", "Interstitial He at the dislocations of 4H-SiC, by dislocation"], "definition": "The defect's energy in the perfect crystal less that at its best place found at the core, each over the same cell without it, so that a positive value means attraction. The defect is defined by the atoms added and removed, and may take any shape. The main value has the Fermi level at the middle of each method's own gap, and on each side the charge that HSE06 makes stable there, among those found. The cores' own bands keep their filling.", "cell": "A periodic cell of 896 atoms, 12.3 Å long along the line, has two straight dislocations of opposite sign, joined by a ribbon of single Shockley stacking fault. Each lies 17 Å from the nearest other, and the cell was strained to cancel its mean stress, except along the line. The two cores are chemically unlike. One dislocation takes the defect.", "method": "Plane-wave PAW DFT in our DFT code, at 0 K, with no vibrations or spin–orbit coupling. Every run has a cutoff of 330 eV (the middle of its fade, and below the program's default for many elements) and Gaussian smearing of 0.01 eV. r²SCAN relaxed the structures, at its own lattice. The values in HSE06 and a dielectric-dependent r²SCAN hybrid (15.1% exact exchange, which is 1/ε∞ in r²SCAN) are single points on those. Each supercell's energy follows our DFT code's search for lower electronic states, magnetic ones included. The reference is a perfect supercell of 896 atoms with the same length along the line. Forces are under 0.02 eV/Å, at the k-point (¼, ¼, ¼). Charged cells have Kumagai and Oba's correction, with r²SCAN's static permittivity (a mean of 10.0), and the two cells are aligned by the potential at the atoms farthest from the cores. A charge counts only where our own test finds its carriers bound to the defect, and not spread through the cell or along a core. A carrier that only a hybrid's own relaxation would trap is missed.", "search": "At the core the learned potential PET-MAD made 96 relaxations, from unlike hollows and other places and from random leaps. At each charge of the main search another learned potential relaxed 76 starts. DFT relaxed 13 structures: the lowest of those, and at other charges its own lowest and some with a bond opened. The perfect crystal was searched likewise, with 2 in DFT.", "known_errors": "This kind of calculation missed its small check against measurements. In Si, r²SCAN binds neutral O 44% and neutral B 90% more strongly than measured, and neutral Au 53% more weakly, though measurements average over sites. A weaker check of sites, mostly against images of nitride alloys, passed with 9 of 10: in eight cases in GaN, AlN and diamond (four from one experiment) r²SCAN puts the solute on the observed side of the core, as its size alone would, and in GaN it picks the dislocation that gathers more Al, but not the one that gathers more Mg. Binding energies in other hosts, and the charge levels, are unchecked. In 15 repeats, a cell with 1.8 times the atoms changed r²SCAN's binding by 0.025 eV (3%) on average, and by up to 0.08 eV (20%) for a charged dopant in GaAs. In 5, a longer line changed it by 0.016 eV (1%) on average. In 29 random cases, two searches from different seeds, one twice as wide and neither with exchanges of atoms, gave main values within 0.05 eV in 25. For a vacancy and an interstitial in SiC they differed by 0.6 and 0.7 eV (19 and 66%). In 6 cases the energy at some charge differed by over 0.1 eV, so the other charges and the levels are less sure. On 67 bindings in 14 semiconductors, r²SCAN in VASP differed by 0.024 eV (2%) on average, and at most by 0.18 eV (43%), for Cu in InP. That leaves out five in which VASP ended in another spin state, and those in which it gave no value. In 58 tests of r²SCAN, PBEsol and RPBE on small cells, these settings gave forces within 0.5% of those at 600 eV with the default cores.", "charge": {"at_the_core": 0, "in_the_perfect_crystal": 0}, "binding_energy_eV": {"r²SCAN": 1.29, "HSE06": 1.26, "dielectric-dependent r²SCAN hybrid": 1.29}, "agreement": "All find attraction. They span 0.03 eV, or 2% of their mean size.", "by_charge": {"+2": {"r²SCAN at the core": "changes the other dislocation's bonds, probably by passing carriers to it", "r²SCAN in the perfect crystal": "not calculated"}, "0": {"r²SCAN at the core": "4 Si + 6 C at 2.12–2.65 Å, 0.0 μB", "r²SCAN in the perfect crystal": "6 Si + 6 C at 2.01–2.46 Å, 0.0 μB", "binding_eV": {"r²SCAN": 1.29, "HSE06": 1.26}}, "−1": {"r²SCAN at the core": "4 Si + 5 C at 2.06–2.53 Å, 1.0 μB, but not stable while the clean core is neutral, so the core itself may hold these carriers", "r²SCAN in the perfect crystal": "not calculated"}, "−2": {"r²SCAN at the core": "4 Si + 5 C at 2.09–2.49 Å, 0.0 μB, but not stable while the clean core is neutral, so the core itself may hold these carriers", "r²SCAN in the perfect crystal": "not calculated"}}, "charge_levels": {"about": "Transitions between the charges that count, in eV above the perfect crystal's valence edge, so with no shallow, hydrogen-like ones. HSE06 has only the charges that r²SCAN makes stable, or nearly so, in or near its gap, at the core or in the crystal. The core's are given only within the window in which the clean core stays neutral, as judged by the clean array's bands and by opening a bond to trap two carriers. Here it's narrowed by a deeper trap, which separate runs found by relaxing a guest's charged form without the guest.", "r²SCAN": {"crystal's_gap": 2.61, "in_the_perfect_crystal": "none found", "window": [0.44, 1.7], "at_the_core": "none found", "binding_eV_with_the_Fermi_level_at_the_window's_ends": [1.29, 1.29]}, "HSE06": {"crystal's_gap": 3.14, "in_the_perfect_crystal": "none found", "window": [0.46, 2.39], "at_the_core": "none found", "binding_eV_with_the_Fermi_level_at_the_window's_ends": [1.26, 1.26]}}, "structures_in_r²SCAN": {"about": "Of the main states. Atoms are given in Å from the guest, with z along the line, and at the core y normal to (0001). The crystal's nearest neighbours are 1.89 Å apart. An interstitial's clean site is the six nearest atoms of the clean cell. A Löwdin charge depends on its basis, and suits only a comparison of the two places.", "clean_core": {"period_ang": 6.16, "in_6.16_ang_of_line": {"rings_of_3_4_5_or_7_atoms": {"5": 3}, "atoms_without_their_four_usual_neighbours": {"C bonded to 1 C and 3 Si": 2}}, "shortest_and_longest_bonds_ang": {"Si–C": [1.81, 1.98], "C–C": [1.74, 1.74]}, "least_and_greatest_bond_angle_deg": [89, 128]}, "at_the_core": {"ang_from_the_core's_middle": 0.1, "side": "level with its middle", "clean_site's_Voronoi_volume_percent_over_the_crystal's": 3.5, "electron's_potential_energy_at_the_clean_site_over_the_far_atoms'_eV": -0.33, "nearest_atoms": "4 Si + 6 C at 2.12–2.65 Å", "host_atoms_that_moved_over_0.3_bonds": 0, "Lowdin_charge_e": 0.09, "moment_added_to_the_cell_muB": 0.0, "atoms": ["He 0.00 0.00 0.00", "Si 1.58 0.16 1.40", "Si -1.62 0.16 -1.39", "C -0.02 -0.60 -2.23", "C -0.02 -0.59 2.26", "C 2.43 -0.44 -0.23", "C -2.44 -0.45 0.24", "Si 1.62 0.17 -1.90", "Si -1.66 0.17 1.91", "C 1.36 2.04 0.97", "C -1.41 2.02 -0.96", "Si -0.47 2.64 0.68", "Si -0.01 -2.40 -1.61", "Si -0.02 -2.40 1.67", "C 0.81 -2.91 0.01", "C 1.39 2.06 -2.13", "C -1.44 2.05 2.15"]}, "in_the_perfect_crystal": {"nearest_atoms": "6 Si + 6 C at 2.01–2.46 Å", "host_atoms_that_moved_over_0.3_bonds": 0, "Lowdin_charge_e": 0.11, "moment_added_to_the_cell_muB": 0.0, "relaxation_volume_from_the_cell's_pressure_ang3": 3.5, "atoms": ["He 0.00 0.00 0.00", "Si -0.91 -0.85 1.58", "Si -0.91 -0.85 -1.58", "Si 1.82 -0.85 0.00", "C -0.90 1.06 1.56", "C -0.90 1.06 -1.56", "C 1.81 1.06 0.00", "C 0.89 -1.47 1.55", "C 0.89 -1.47 -1.55", "C -1.79 -1.47 0.00", "Si 0.89 1.69 1.55", "Si 0.89 1.69 -1.55", "Si -1.79 1.69 0.00"]}}, "run_times": ["r²SCAN relaxation of the host alone in the dipole's cell, with a search for lower electronic states, in our DFT code (896 atoms): 552 s on 32 vCPUs (AMD EPYC).", "a search of a defect's sites and shapes, with the learned potential PET-MAD, 2 runs (896 atoms): 359 to 390 s each on 16 vCPUs (AMD EPYC, Intel Xeon).", "r²SCAN relaxation of the defect in the dipole's cell, with a search for lower electronic states, in our DFT code, 13 runs (897 atoms): 33 to 73 s each on one H100.", "relaxations with a learned potential, and not DFT, 7 runs (897 atoms): 14 to 35 s each on one shared H100.", "r²SCAN relaxation of the host after the guest has left, in the dipole's cell, with a search for lower electronic states, in our DFT code, 3 runs (896 atoms): 32 to 39 s each on one H100.", "HSE06 single point of the defect in the dipole's cell, with a search for lower electronic states, in our DFT code, 3 runs (897 atoms): 61 to 63 s each on one H100.", "HSE06 single point of the host alone in the dipole's cell, with a search for lower electronic states, in our DFT code (896 atoms): 57 s on one H200.", "r²SCAN relaxation of carriers that the clean core traps, in the dipole's cell, with a search for lower electronic states, in our DFT code, 2 runs (896 atoms): 652 to 792 s each on 32 vCPUs (AMD EPYC).", "HSE06 single point of carriers that the clean core traps, in the dipole's cell, with a search for lower electronic states, in our DFT code (896 atoms): 57 s on one H200.", "dielectric-dependent r²SCAN hybrid single point of the defect in the dipole's cell, with a search for lower electronic states, in our DFT code (897 atoms): 87 s on one H100.", "dielectric-dependent r²SCAN hybrid single point of the host alone in the dipole's cell, with a search for lower electronic states, in our DFT code (896 atoms): 78 s on one H200.", "r²SCAN relaxation of the host alone in the perfect supercell, with a search for lower electronic states, in our DFT code (896 atoms): 455 s on 32 vCPUs (AMD EPYC).", "r²SCAN relaxation of the defect in the perfect supercell, with a search for lower electronic states, in our DFT code, 2 runs (897 atoms): 31 s each on one H100.", "HSE06 single point of the defect in the perfect supercell, with a search for lower electronic states, in our DFT code (897 atoms): 62 s on one H100.", "HSE06 single point of the host alone in the perfect supercell, with a search for lower electronic states, in our DFT code (896 atoms): 61 s on one H200.", "dielectric-dependent r²SCAN hybrid single point of the defect in the perfect supercell, with a search for lower electronic states, in our DFT code (897 atoms): 87 s on one H100.", "dielectric-dependent r²SCAN hybrid single point of the host alone in the perfect supercell, with a search for lower electronic states, in our DFT code (896 atoms): 88 s on one H100."]}